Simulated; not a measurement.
{"formula": "TaCrRh6", "space_group": "P4/mmm", "property": "relaxed structure and formation energy", "method": {"name": "r²SCAN", "program": "dft", "known_error": "On magnetic metals in our tests, it missed measured formation enthalpies by 0.08 eV per atom and volumes by 2% on average. Its competing phases and elements may have used any of our builds. Put on one zero, their energies agreed within 0.13 meV per atom in nine of ten, but about one magnetic run in fifty ended in another state."}, "notes": ["A learned potential took the relaxation's first steps, and DFT finished it. No distortion of lower symmetry was looked for, except any that an order of spins or orbitals brings, so the crystal may be unstable against one.", "The values with spin–orbit coupling rest on a further run, with no atom moved and the spins started along c. All the others leave it out.", "The hull is built from a list of measured and predicted phases of these elements, in the same method. Most of those were relaxed by a learned potential and then loosely by DFT, which in a few left the potential's cell as it was.", "In our tests the cohesive energies of 22 transition metals missed by 0.4 eV per atom on average, and a compound carries its elements' errors in proportion.", "The states at the Fermi level are averaged over about 0.1 eV.", "A label such as Rh1 counts that element's sites, in the structure's order.", "The formation energy is relative to bcc Ta, antiferromagnetic bcc Cr and fcc Rh.", "Our list of phases has no other structure of this formula, so none was compared.", "r²SCAN puts the magnetic metals Cr, Fe and Co too low in energy beside many of their compounds, so one that has been made can seem unstable, most of all where that element is among its competing phases. In our tests, the formation energies of CoSb, Co₂P, Zr₂Co, HfCo₂, FeGe, FeSi and Cr₃Si lay about 0.1 to 0.2 eV per atom above measured ones, but those of Pt's alloys with Cr or Fe (CrPt₃, FePt, FePt₃ and Fe₃Pt) lay about as far below.", "r²SCAN can give a metal moments that are too large, or that the real one lacks, and can choose the wrong order."], "structure": {"cell": {"a": 5.422, "c": 3.819}, "sites": [["Ta", "1a", 0, 0, 0], ["Cr", "1c", 0.5, 0.5, 0], ["Rh", "2f", 0, 0.5, 0], ["Rh", "4k", 0.2525, 0.2525, 0.5]], "relaxed_in": "r²SCAN", "before_relaxation": {"source": "a calculated one from the Alexandria database", "space_group": "P4/mmm", "cell": {"a": 5.457, "c": 3.846}, "sites": [["Ta", "1a", 0, 0, 0], ["Cr", "1c", 0.5, 0.5, 0], ["Rh", "2f", 0, 0.5, 0], ["Rh", "4k", 0.2547, 0.2547, 0.5]]}}, "values": {"formation_energy_eV_per_atom": -0.369, "energy_above_hull_meV_per_atom": 33, "cohesive_energy_eV_per_atom": 5.88, "band_gap_eV": 0.0, "states_at_fermi_level_per_eV_per_atom": 0.74, "unenhanced_sommerfeld_coefficient_mJ_per_K2_per_mol_of_atoms": 1.75, "density_g_per_cm3": 12.58, "volume_Å3_per_atom": 14.03, "magnetic_order": "antiferromagnetic", "kind_of_order_is_decided_in_this_method": true, "net_moment_μB_per_formula_unit": 0.0, "formation_energy_with_spin_orbit_eV_per_atom": -0.368, "band_gap_with_spin_orbit_eV": 0.0, "states_at_fermi_level_with_spin_orbit_per_eV_per_atom": 0.75, "dimensions_of_bonding": 3, "is_polar": false, "nearest_neighbours_Å": {"Rh–Rh": 2.68, "Cr–Rh": 2.69, "Ta–Rh": 2.71}, "neighbours": {"Ta": "12 Rh (4 at 2.71 and 8 at 2.72 Å) [cuboctahedron]", "Cr": "12 Rh (8 at 2.69 and 4 at 2.71 Å) [cuboctahedron]", "Rh1": "8 Rh at 2.71 Å, 2 Ta at 2.71 Å and 2 Cr at 2.71 Å [cuboctahedron]", "Rh2": "8 Rh (2 at 2.68, 4 at 2.71 and 2 at 2.74 Å), 2 Cr at 2.69 Å and 2 Ta at 2.72 Å [cuboctahedron]"}, "shortest_distances_of_other_pairs_Å": {"Ta–Ta": 3.82, "Cr–Cr": 3.82, "Ta–Cr": 3.83}, "lowest_mixture_of_other_formulas": [{"formula": "CrRh3", "space_group": "Pm-3m", "share_of_atoms": 0.5, "formation_energy_eV_per_atom": -0.155, "structure_is_from": "the Materials Project"}, {"formula": "TaRh3", "space_group": "Pm-3m", "share_of_atoms": 0.5, "formation_energy_eV_per_atom": -0.649, "structure_is_from": "the Materials Project"}], "energy_above_that_mixture_meV_per_atom": 33}, "run_times": {"relaxation_and_ground_state": ["The learned potential PET-OMat, first guess at the structure, which DFT may not use (8 atoms): 13 s on 4 vCPUs (AMD EPYC).", "r²SCAN single point, 9 runs: from 8 s (8 atoms, 72 k-points, spin-polarised) to 31 s (8 atoms, 800 k-points, spin-polarised) on 4 vCPUs (AMD EPYC), summing to 2.8 min.", "r²SCAN single point, 3 runs (16 atoms, spin-polarised): from 10 s (192 k-points, light settings) to 23 s (400 k-points) on 16 vCPUs (AMD EPYC), summing to 47 s.", "r²SCAN relaxation, 4 runs (spin-polarised): from 9 s (8 atoms, 320 k-points, 5 steps) to 17 s (8 atoms, 800 k-points, 4 steps) on 16 vCPUs (AMD EPYC), summing to 55 s.", "r²SCAN single point with band energies (16 atoms, 400 k-points, bands at 119 k-points, spin-polarised): 35 s on 16 vCPUs (AMD EPYC).", "r²SCAN single point with density of states (16 atoms, 108 k-points, 864-point k-mesh for the density of states, spin-polarised): 21 s on 16 vCPUs (AMD EPYC).", "r²SCAN+SOC single point with density of states (16 atoms, 108 k-points, 864-point k-mesh for the density of states): 80 s on 16 vCPUs (AMD EPYC).", "Together these used 76 vCPU-minutes."]}}